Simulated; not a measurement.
{"formula": "Mg2Ni3Ga", "space_group": "R-3m", "property": "surface energy and work function", "of": {"face": "(1 0 -1 1)", "terminations": ["Ni2Ga, with Mg at 1.52 Å beneath it as cut", "Mg, with Ni at 0.50 Å beneath it as cut"]}, "method": {"name": "r²SCAN on a slab", "program": "dft", "known_error": "In our r²SCAN tests, work functions were 0.2 eV too low on average and up to 0.7 (37 faces of 16 crystals), and five elements' mean surface energies within 21% of measurement; compounds' are untested."}, "notes": ["The slab has no spin, so any moment that Ni would take up at the face is left out.", "The surface stress is rough: in our test on one face of a metal, it went from 0.8 to 1.9 N/m with the mesh and the thickness.", "The slab's two sides differ, so its energy and stress are their means, and any pair of numbers is in the order of the terminations.", "The slab is bare and stoichiometric. A learned potential (PET-OMat) chose its cut and starting positions, from which r²SCAN relaxed it, with its middle held. A reconstruction may have been missed, and no other thickness was tried."], "values": {"mean_surface_energy_J_per_m2": 1.7, "work_function_eV": [4.75, 4.02], "mean_tensile_surface_stress_averaged_over_directions_N_per_m": 0.9, "outer_atoms_move_out_from_slab_middle_A": [{"Ga": 0.09, "Ni": -0.18}, {"Mg": -0.05}]}, "structure": {"cell": {"a": 4.971, "c": 11.385}, "sites": [["Mg", "6c", 0, 0, 0.3766], ["Ni", "9d", 0.5, 0, 0.5], ["Ga", "3a", 0, 0, 0]], "relaxed_in": "r²SCAN", "starting_structure": "a calculated one from the Open Quantum Materials Database", "slab": {"atoms": 24, "thickness_A": 16.1, "surface_cell": {"a": 4.76, "b": 4.76, "gamma": 117.0}}}, "ground_state": {"method": "r²SCAN", "program": "dft", "energy_above_hull_meV_per_atom": 0, "magnetic_order": "none"}, "notes_on_the_results": {"notes": ["The cut breaks 29.8 Mg–Ni (2.79 to 2.86 Å), 14.9 Mg–Ga (2.91 Å), 9.9 Ni–Ni (2.49 Å), 5.0 Mg–Mg (3.03 Å) and 5.0 Ni–Ga (2.38 Å) bonds per nm², for the two new faces together.", "Another cut of this face gives 1.71 J/m², as the mean of its two sides.", "Another cut of this face gives 1.76 J/m²."]}, "run_times": {"this_property": ["The learned potential PET-OMat, first guess at the structure, which DFT may not use (6 atoms): 11 s on 4 vCPUs (AMD EPYC).", "The learned potential PET-OMat, screening and relaxations of candidate slabs, 3 runs (at most 112 atoms): from 42 s (1 face) to 2.3 min (12 faces) on 16 vCPUs (AMD EPYC), summing to 4.3 min.", "r²SCAN relaxation in a fixed cell, 7 runs (cell with vacuum, 4 steps): from 25 s (24 atoms, 64 k-points) to 6.9 min (48 atoms, 40 k-points) on 16 vCPUs (Intel Xeon), summing to 15 min.", "r²SCAN single point, 10 runs: from 36 s (24 atoms, 121 k-points, cell with vacuum) to 4.0 min (48 atoms, 84 k-points, cell with vacuum) on 16 vCPUs (Intel Xeon), summing to 20 min.", "r²SCAN single point, 3 runs (6 atoms): from 46 s (2,448 k-points) to 99 s (2,508 k-points) on 4 vCPUs (Intel Xeon), summing to 3.3 min.", "Together these used 11 vCPU-hours.", "These runs were for 7 cuts of its faces together."]}}